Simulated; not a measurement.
{"formula": "LiAg2AlF6", "space_group": "Fm-3m", "property": "refractive index and optical absorption", "method": {"name": "r²SCAN by independent particles, moved to HSE06's gap, without excitons, local fields, phonons or spin–orbit coupling", "program": "dft", "known_error": "In our tests on 54 crystals with direct gaps over 1.2 eV, it missed the refractive index measured below the gap by 3% on average, while Abbe numbers were about a quarter too high, and absorption near the edge was often only half the measured."}, "notes": ["The onsets rest on HSE06's gap, which is too narrow in such halides, and leave out excitons, which lower a real edge and so take back part of that error. In our tests on five, that gap lay from 1.5 eV under the measured edge of absorption to 0.3 above it.", "The remaining notes are on the crystal's structure and ground state.", "r²SCAN puts Cu's and Ag's filled d levels too high, so such a compound's gap is typically 1 to 2 eV too narrow, and can close."], "caution": "Some of these results are doubtful; see the notes after them.", "structure": {"cell": {"a": 7.623}, "sites": [["Li", "4a", 0, 0, 0], ["Ag", "8c", 0.25, 0.25, 0.25], ["Al", "4b", 0.5, 0.5, 0.5], ["F", "24e", 0.2627, 0, 0]], "relaxed_in": "r²SCAN", "starting_structure": "a calculated one from the Open Quantum Materials Database"}, "values": {"refractive_index_at_long_wavelengths": 1.58, "electronic_permittivity": 2.49, "refractive_index_at_589_nm": 1.59, "abbe_number": 69, "onset_of_direct_absorption_at_1_per_μm_eV": 5.26, "onset_above_band_gap_eV": 0.91, "onset_of_direct_absorption_at_10_per_μm_eV": 7.04, "direct_absorption_at_589_nm_per_μm": 0, "efficiency_of_an_ideal_solar_cell_0.5_μm_thick_by_direct_absorption_percent": 0.0}, "ground_state": {"method": "r²SCAN", "program": "dft", "energy_above_hull_meV_per_atom": 0, "magnetic_order": "none"}, "notes_on_the_results": {"notes": ["Every transition is moved up by 1.60 eV, which makes the least direct gap 4.85 eV, as in HSE06. The band gap in HSE06 is 4.35 eV, and without phonons nothing is absorbed between the two.", "The transition across r²SCAN's least direct gap, at Γ, is forbidden or nearly so: its Kane energy 2|p|²/m is under 0.01 eV. The first transition at that point whose mean Kane energy is 1 eV or more lies 2.15 eV higher.", "Direct absorption that is under 1 per μm, but can still matter in a thick piece, begins at the least direct gap of 4.85 eV.", "Up to 12 eV, the mean ε₂, smoothed by 0.1 eV, has peaks of 1.1 at 8.0 eV and 2.1 at 11.7 eV.", "Spin–orbit coupling, which is left out, narrows the least direct gap by 0.16 eV, and may move the onsets by as much."]}, "run_times": {"this_property": ["HSE06 single point with band energies (10 atoms, 5×5×5 k-mesh, bands at 3 k-points): 10 s on 16 vCPUs (AMD EPYC).", "r²SCAN single point with independent-particle optics (10 atoms, 6×6×6 k-mesh, 70 bands, k·p interpolation between the k-points): 16 s on 4 vCPUs (AMD EPYC).", "r²SCAN single point with independent-particle optics (10 atoms, 6×6×6 k-mesh, 1 k-point for the optics, 16 empty bands): 6 s on 4 vCPUs (AMD EPYC).", "Together these used 4.1 vCPU-minutes."]}}